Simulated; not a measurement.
{"formula": "LaScPd2Zn2", "space_group": "P-3m1", "property": "orbital make-up of the electronic states", "method": {"name": "r²SCAN, with Löwdin's projections of the states", "program": "our DFT code", "known_error": "In our tests on 61 crystals, our DFT code and VASP agreed within 0.05 eV on a centre and 1 point on a share nine times in ten, but another choice of orbitals often changes a share by 10 to 60% of itself, and typically moves a centre by 0.1 eV, or by 0.3 for an early metal's d and 0.7 for a metal's p."}, "notes": ["Our DFT code projects the states on free atoms' orbitals, made orthogonal by Löwdin's method, and our own script averages over energy, so counts and shares are approximate.", "A shell's centre is the mean energy of the middle 80% of its filled states, over all its element's atoms, and its marks are the means around their 10% and 90% points. Its count includes its share of the bonds, so a formally empty shell has one too.", "In our tests against measurement (in arXiv:1505.05245 and arXiv:2007.11150), r²SCAN put the d states of Zn and Cd 1.6 to 3.2 eV too high.", "Energies are from the Fermi level, and states are counted down to −12 eV, or −17 for La 5d, Sc 3d and Zn 3d. A shell may have gaps between its marks, so its centre is a mean and needn't be a level. Weight in a distant band can pull a mark far out, and the centre too.", "Densities of states are of both spins, and are converged to about 5%, except beside narrow peaks and in dips. Those at the Fermi level are averaged over about 0.1 eV, so beside a steep edge they take in its tail.", "The rest of the states lies in shells that aren't named, such as most elements' outer s, or in no orbital, as between the atoms. Most metals' empty p shells aren't projected on, so their neighbours' counts and shares take in part of that weight.", "The d shells of La and Sc are wide enough to take in part of the neighbours' states, so their weight in the filled states and at the Fermi level can be too high.", "The f shell of La is empty in the free atom, so its count is mixed in from other states, and its weight in the filled states and at the Fermi level depends much on the projection."], "structure": {"cell": {"a": 4.443, "c": 6.955}, "sites": [["La", "1a", 0, 0, 0], ["Sc", "1b", 0, 0, 0.5], ["Pd", "2d", "1/3", "2/3", 0.3012], ["Zn", "2d", "1/3", "2/3", 0.6981]], "relaxed_in": "r²SCAN", "starting_structure": "a calculated one from the Alexandria database"}, "values": {"filled_shells": {"La 5d": {"electrons_per_atom": 2.3, "centre_eV": -1.95, "lower_mark_eV": -5.0, "upper_mark_eV": -0.2}, "La 4f": {"electrons_per_atom": 0.2, "centre_eV": -1.65, "lower_mark_eV": -4.3, "upper_mark_eV": -0.1}, "Sc 3d": {"electrons_per_atom": 1.9, "centre_eV": -2.14, "lower_mark_eV": -5.4, "upper_mark_eV": -0.2}, "Pd 4d": {"electrons_per_atom": 9.4, "centre_eV": -3.32, "lower_mark_eV": -4.5, "upper_mark_eV": -2.4}, "Zn 3d": {"electrons_per_atom": 9.9, "centre_eV": -7.35, "lower_mark_eV": -7.5, "upper_mark_eV": -7.2}}, "states_at_the_fermi_level_per_eV_per_atom": 0.77, "mean_states_per_eV_per_atom_in_ranges_from_the_fermi_level": {"−1.5 to 0 eV": 0.45, "−0.3 to 0 eV": 0.67, "0 to 0.3 eV": 0.72, "0 to 1.5 eV": 0.82}, "shares_at_the_fermi_level_percent": {"Sc 3d": 31, "La 5d": 25, "Pd 4d": 7, "La 4f": 3, "the rest": 34}, "states_at_the_fermi_level_per_eV_per_atom_of_its_element": {"La 5d": 1.14, "La 4f": 0.15, "Sc 3d": 1.43, "Pd 4d": 0.15, "Zn 3d": 0.008}}, "ground_state": {"method": "r²SCAN", "program": "our DFT code", "energy_above_hull_meV_per_atom": 27, "magnetic_order": "none"}, "notes_on_the_results": {"notes": ["Within 1.5 eV of the Fermi level the density of states, per eV and atom and averaged over about 0.1 eV, is highest (1.22) at +0.80 eV. Within 1.5 eV of the Fermi level it is lowest (0.31) at −1.05 eV."]}, "run_times": {"this_property": ["Our DFT code, r²SCAN single point with density of states (6 atoms, 405 k-points, 2,890-point k-mesh for the density of states): 13 s on 16 vCPUs (AMD EPYC)."]}}